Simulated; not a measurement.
{"formula": "MnZn2Ge", "space_group": "P4/mmm", "property": "relaxed structure and formation energy", "method": {"name": "r²SCAN", "program": "dft", "known_error": "On magnetic metals in our tests, it missed measured formation enthalpies by 0.08 eV per atom and volumes by 2% on average. Its competing phases and elements may have used any of our builds. Put on one zero, their energies agreed within 0.13 meV per atom in nine of ten, but about one magnetic run in fifty ended in another state."}, "notes": ["A learned potential took the relaxation's first steps, and DFT finished it. No distortion of lower symmetry was looked for, except any that an order of spins or orbitals brings, so the crystal may be unstable against one.", "The hull is built from a list of measured and predicted phases of these elements, in the same method. Most of those were relaxed by a learned potential and then loosely by DFT, which in a few left the potential's cell as it was.", "In our tests the cohesive energies of 22 transition metals missed by 0.4 eV per atom on average, and a compound carries its elements' errors in proportion.", "The states at the Fermi level are averaged over about 0.1 eV.", "The formation energy is relative to antiferromagnetic δ-Mn (lower in r²SCAN than its usual form), hcp Zn and diamond Ge.", "Our list of phases has no other structure of this formula, so none was compared.", "r²SCAN can give a metal moments that are too large, or that the real one lacks, and can choose the wrong order."], "structure": {"cell": {"a": 3.807, "c": 4.032}, "sites": [["Mn", "1a", 0, 0, 0], ["Zn", "2e", 0, 0.5, 0.5], ["Ge", "1c", 0.5, 0.5, 0]], "relaxed_in": "r²SCAN", "before_relaxation": {"source": "a calculated one from the Alexandria database", "space_group": "P4/mmm", "cell": {"a": 3.836, "c": 3.958}, "sites": [["Mn", "1a", 0, 0, 0], ["Zn", "2e", 0, 0.5, 0.5], ["Ge", "1c", 0.5, 0.5, 0]]}}, "values": {"formation_energy_eV_per_atom": -0.037, "energy_above_hull_meV_per_atom": 57, "cohesive_energy_eV_per_atom": 2.55, "band_gap_eV": 0.0, "states_at_fermi_level_per_eV_per_atom": 0.2, "unenhanced_sommerfeld_coefficient_mJ_per_K2_per_mol_of_atoms": 0.46, "density_g_per_cm3": 7.34, "volume_Å3_per_atom": 14.61, "magnetic_order": "antiferromagnetic", "kind_of_order_is_decided_in_this_method": true, "net_moment_μB_per_formula_unit": 0.0, "dimensions_of_bonding": 3, "is_polar": false, "nearest_neighbours_Å": {"Mn–Ge": 2.69, "Zn–Zn": 2.69}, "neighbours": {"Mn": "4 Ge at 2.69 Å and 8 Zn at 2.77 Å [cuboctahedron]", "Zn": "4 Zn at 2.69 Å, 4 Mn at 2.77 Å and 4 Ge at 2.77 Å [cuboctahedron]", "Ge": "4 Mn at 2.69 Å and 8 Zn at 2.77 Å [cuboctahedron]"}, "shortest_distances_of_other_pairs_Å": {"Mn–Mn": 3.81, "Ge–Ge": 3.81}, "lowest_mixture_of_other_formulas": [{"formula": "MnZn3", "space_group": "Pm-3m", "share_of_atoms": 0.667, "formation_energy_eV_per_atom": -0.101, "structure_is_from": "the Materials Project"}, {"formula": "Ge", "share_of_atoms": 0.2}, {"formula": "Mn5Ge3", "space_group": "P6_3/mcm", "share_of_atoms": 0.133, "formation_energy_eV_per_atom": -0.193, "structure_is_from": "the Materials Project"}], "energy_above_that_mixture_meV_per_atom": 57}, "run_times": {"relaxation_and_ground_state": ["The learned potential PET-OMat, first guess at the structure, which DFT may not use (4 atoms): 7 s on 4 vCPUs (AMD EPYC).", "r²SCAN single point, 11 runs (spin-polarised): from 6 s (4 atoms, 720 k-points, light settings) to 25 s (8 atoms, 360 k-points, light settings) on 4 vCPUs (Intel Xeon), summing to 2.1 min.", "r²SCAN relaxation (4 atoms, 640 k-points, spin-polarised, 5 steps): 10 s on 4 vCPUs (Intel Xeon).", "r²SCAN relaxation, 2 runs (spin-polarised, 5 steps): 4 s (8 atoms, 7×7×7 k-mesh) and 8 s (4 atoms, 3,456 k-points) on 16 vCPUs (AMD EPYC).", "r²SCAN single point with band energies (8 atoms, 9×9×9 k-mesh, bands at 163 k-points, spin-polarised): 18 s on 16 vCPUs (Intel Xeon).", "Together these used 18 vCPU-minutes."]}}